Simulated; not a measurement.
{"formula": "Sr3Zn2P4", "space_group": "C2/m", "property": "dielectric response", "method": {"name": "r²SCAN perturbation theory, at 0 K", "program": "dft", "known_error": "In our tests against measurements, in r²SCAN, electronic permittivities were typically 5% off (81 crystals)."}, "notes": ["HSE06, or a U, can also open a gap in a crystal that is really a metal, and an insulator's response then doesn't apply to it."], "caution": "Some of these results are doubtful; see the notes after them.", "structure": {"cell": {"a": 15.799, "b": 4.2, "c": 6.749, "beta": 112.94}, "sites": [["Sr", "2a", 0, 0, 0], ["Sr", "4i", 0.143, 0, 0.5756], ["Zn", "4i", 0.3287, 0, 0.0339], ["P", "4i", 0.2061, 0, 0.1783], ["P", "4i", 0.4897, 0, 0.3253]], "relaxed_in": "r²SCAN", "starting_structure": "a calculated one, made by putting other elements into a structure from the Materials Project or the Crystallography Open Database and relaxing it with the learned potential PET-OMat"}, "values": {"static_permittivity": null, "electronic_permittivity": null, "ionic_permittivity": null, "refractive_index": null, "principal_refractive_indices": null, "birefringence": null, "reflectance_below_the_gap": null, "electronic_polarisability_Å3_per_formula_unit": null, "static_permittivity_tensor": null, "electronic_permittivity_tensor": null, "born_charges_e": null, "infrared_active_frequencies_cm-1": null, "permittivity_that_each_adds": null, "other_optical_frequencies_cm-1": null, "highest_polar_longitudinal_frequency_cm-1": null}, "ground_state": {"method": "r²SCAN", "program": "dft", "energy_above_hull_meV_per_atom": 2, "magnetic_order": "none"}, "notes_on_the_results": {"notes": ["No permittivity is given. In r²SCAN the crystal has no gap, so it screens a steady field completely.", "The crystal has no gap in r²SCAN, and a separate run found one of 0.25 eV in HSE06.", "The remaining notes are on the crystal's structure and ground state.", "The ground state's bands, in r²SCAN, touch or overlap only slightly, and that functional can close a real gap."]}}